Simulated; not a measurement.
{"formula": "Sb4(P2Se6)3", "space_group": "P2_1/c", "property": "point defect", "of": {"defect": "I on Se's site", "site": ["Se", "4e", 0.4327, 0.1423, 0.3829]}, "method": {"name": "r²SCAN+rVV10 supercell at one k-point, searched from several starting structures in PBEsol, corrected for its size, and set against HSE06's band edges", "program": "VASP 6.6.1, with our DFT code for the band edges and the permittivity, and pydefect 0.10.1 for the correction", "known_error": "Twenty donors' levels were 0.15 eV from measured ones on average, but the seven deeper than 0.1 eV were 0.4 off and the worst 1.4; formation energies were 0.5 eV off for Schottky and Frenkel pairs, nearly all in halides, and a like calculation of neutral oxygen vacancies was 0.8 eV off."}, "notes": ["Only the nearest neighbours are listed, so longer bonds may be left out.", "The remaining notes are on the crystal's structure and ground state.", "The gap in r²SCAN+rVV10 is typically 20 to 30% too narrow, by our tests."], "caution": "Some of these results are doubtful; see the notes after them.", "structure": {"cell": {"a": 9.553, "b": 7.49, "c": 22.884, "beta": 113.64}, "sites": [["Sb", "4e", 0.0531, 0.0906, 0.343], ["Sb", "4e", 0.3896, 0.2129, 0.6422], ["P", "4e", 0.0752, 0.0704, 0.1439], ["P", "4e", 0.2472, 0.6491, 0.6856], ["P", "4e", 0.4229, 0.5477, 0.9513], ["Se", "4e", 0.1255, 0.1526, 0.0608], ["Se", "4e", 0.1483, 0.0537, 0.8811], ["Se", "4e", 0.1491, 0.2258, 0.7176], ["Se", "4e", 0.1578, 0.6498, 0.1077], ["Se", "4e", 0.1985, 0.5766, 0.9575], ["Se", "4e", 0.2242, 0.7487, 0.2698], ["Se", "4e", 0.4327, 0.1423, 0.3829], ["Se", "4e", 0.4739, 0.5356, 0.7025], ["Se", "4e", 0.4823, 0.1834, 0.053]], "relaxed_in": "r²SCAN+rVV10", "starting_structure": "a calculated one from the Materials Project"}, "values": {"stable_charges": null, "transition_levels": null, "formation_energy_with_fermi_level_at_valence_band_top_eV": null, "formation_energy_with_fermi_level_in_mid_gap_eV": null}, "ground_state": {"method": "r²SCAN+rVV10", "program": "our DFT code", "energy_above_hull_meV_per_atom": 0, "magnetic_order": "none"}, "notes_on_the_results": {"notes": ["Charges from +1 to −1 were calculated, in a supercell of 112 atoms whose images lie 12.1 Å apart. There, at one mean-value k-point, away from Γ, VASP relaxed 13 defect structures with PBEsol, and then, with r²SCAN+rVV10, the best at each charge that the defect held. A relaxation stops, often at its first step in the second functional, once it is predicted to gain under 4 meV more in the first or 8 meV in the second, and that gain is counted. One that runs out of steps may have up to 50 meV left. The size correction (after Kumagai and Oba) uses a static permittivity of 13 to 50 by axis. Of three sites it is on the one that is lowest at a charge of +1, by 0.10 and 0.14 eV in PBEsol. Its other charges were started only there, and on another site its levels may differ. Of the nine sites that Se has, only three were calculated.", "The band edges are HSE06's, by our DFT code, 2.1 eV apart. Aligned by the mean electrostatic potential, HSE06's valence-band top lies 0.24 eV below r²SCAN+rVV10's, and its conduction-band bottom 0.18 eV above r²SCAN+rVV10's, whose gap is 1.65 eV with the supercell's settings. These values leave out spin–orbit coupling, which narrows the ground state's gap by 0.04 eV. Unless it is said below, a deep level stays put while those edges move, so its depth changes by that edge's shift.", "The defect's levels aren't settled, since at a charge of 0 a run didn't finish or didn't settle.", "The study goes on without counting those runs of the defect, so none of the numbers below is settled. As the Fermi level rises through the gap, the defect's charge goes from +1 to −1. (+1/−1) lies 1.33 eV above the valence-band top and 0.74 eV below the conduction-band bottom. It takes more than one electron at once (negative U), and there the charge 0 lies 0.14 eV higher with its electron self-trapped (and its self-interaction taken out). A missing state could only deepen the donor level.", "At a charge of +1, it has 1 P at 2.50 Å, where Se had 1 P at 2.15 Å, and lies 0.3 Å off the site. At a charge of −1, it has 2 P at 3.15 to 3.36 Å and 6 Se at 3.21 to 3.52 Å, where Se had 2 P at 2.15 to 3.55 Å and 2 Se at 3.44 to 3.53 Å, and lies 1.4 Å off the site.", "Formation energy, not settled: 1.29 eV with the Fermi level in mid-gap (0.26 eV at the valence-band top and 0.85 eV at the conduction-band bottom), under the conditions of growth that favour the defect most, with chemical potentials, counted from the elements at 0 K, of −1.06 eV for I and −0.18 eV for Se, in equilibrium with I₂ gas at 1000 K and 1 bar, elemental P and solid Sb₂Se₃ from the Materials Project.", "At a charge of 0 the defect can capture a hole from the valence-band top, which frees 1.47 eV. Its luminescence isn't settled, since its levels aren't, so these numbers are only for information. The atoms then move, by 7.8 amu^½ Å in mass-weighted distance, and give 0.57 eV to phonons, so the emission peaks at 0.90 eV. Of that relaxation, 0.08 eV is the correction for the cell's size, mostly for the ions' polarisation beyond it. The motion and its forces are only those within the cell. By the forces that set off that motion, the phonons' mean energy is 14 meV, and so the Huang–Rhys factor is 40. That makes the band 0.21 eV wide at half its height in the cold, and 0.41 eV at 300 K. The two states' parabolas cross 0.36 eV up, which is the classical barrier to capture without light. Any error in HSE06's gap passes into these energies. This capture is at the level (+1/0), 1.47 eV above the valence-band top and 0.60 eV below the conduction-band bottom. That isn't among the levels above, since the state at a charge of 0 misses being stable by 0.14 eV where it comes nearest. In that state the electron traps itself. 31% of its orbital is on one I, with 22% on one P and 23% in all on three Se nearby. The I's bond to P, of 2.50 Å, lengthens by 0.28 Å.", "At a charge of 0 at least one starting structure didn't settle, or rearranged the whole cell, and is left out."]}, "run_times": {"this_property": ["Our DFT code, r²SCAN single point, 2 runs (56 atoms): 18 s (9 k-points) and 47 s (32 k-points) on 16 vCPUs (AMD EPYC).", "Our DFT code, r²SCAN single point with band energies, 4 runs (56 atoms): from 33 s (18 k-points, bands at 4 k-points) to 1.9 min (9 k-points, bands at 32 k-points) on 16 vCPUs, summing to 4.7 min.", "Our DFT code, HSE06 single point with band energies (56 atoms, 4 k-points, bands at 3 k-points): 2.7 h on 32 vCPUs (AMD EPYC).", "Our DFT code, r²SCAN DFPT Γ-point phonons, permittivity and Born charges with their ground state (56 atoms, 12 k-points, 24-point k-mesh for the density and further k-points of its own for the field's response): 22 min on 16 vCPUs (AMD EPYC).", "Our DFT code, r²SCAN DFPT Γ-point phonons with their ground state (56 atoms, 40 k-points): 34 min on 16 vCPUs (AMD EPYC).", "pydefect, finite-size charge corrections, 32 runs: 2 to 7 s each on 4 vCPUs, summing to 2.1 min.", "Its runs, timed or not, include those on the perfect crystal, and any on an element, but not those behind its hull of competing phases."]}}